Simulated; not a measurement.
{"material": "ScRuSi", "space_group": "P-62m (189)", "method": "Plane-wave PAW DFT in our DFT code, on a perfect, fully ordered crystal, which may really be disordered, or stable only at another pressure or temperature. The main method, r²SCAN, relaxed it at 0 K within its space group, and searched its primitive cell for a lower electronic or magnetic state. Its Fermi surface is in r²SCAN, PBEsol, LAK (the meta-GGA of Lebeda, Aschebrock and Kümmel), HSE06 and r²SCAN with spin–orbit coupling, all from that structure and any moments, with no further search. Spin–orbit coupling is left out unless it's named. The interpolated bands were cut into sheets at a row of energies, for a thermal mean at 295 K, and Chambers's formula was summed over the electrons' semiclassical orbits on them, without magnetic breakdown. Except in any section on phonons, the scattering isn't calculated. Every state is assumed to have either the same mean free path λ or the same relaxation time, whose size then cancels from the weak-field Hall coefficient. The Hall tensors for assumed scattering in r²SCAN, PBEsol, LAK, HSE06 and r²SCAN with spin–orbit coupling, at 295 and 0 K, and any bands' parts of them, come instead from further runs, in which our own code summed the weak-field limit of Chambers's formula over the sheets' triangles, with no orbits. Those sheets were cut at the usual accuracy. In LAK that sum took a denser row of energies, since its terms change sharply with energy.", "definitions": "The Hall tensor R is that of E = (R B) × J, and is negative for electrons. Its mean is a third of its trace. The Hall density is 1/|eR|, from that mean, and counts the carriers only for a single round pocket. ρλ is the resistivity times an equal path, and its mean is that of the mean conductivity. The Hall mobility is the size of the mean R over the mean resistivity, so in an anisotropic metal it mixes directions. It's left out where the anisotropy is extreme, or puts it above the mobility for every choice of axes. The ballistic conductance is per area of the named plane. x lies along a, y in the plane of a and b, and z at right angles to both.", "tests": "Our tests, as shares of a Hall tensor's largest component (or of 0.5e-10 m³/C, if that is more), for assumed scattering: in the main method, finer meshes and sheets moved about 4,000 metals' tensors at 0 K by a median 0.3%, about one in 100 by over 10%, and the worst by 56%. Our own sum over the triangles stands in for the orbits where the usual sheets failed, where ρλ differs over tenfold between directions, or where the tensors at 0 and 295 K lie very far apart. In PBEsol, VASP with BoltzTraP2 repeated 131 cells of up to 8 atoms within a median 2.5% for equal paths and 5% for equal times, though a tenth were over about 20% off, and the worst 73%. The finer settings moved the mean transverse magnetoresistance at 100 T nm by a median 0.3% of itself and up to 20%, where it's over 0.001%. HSE06's k-mesh is twice as coarse as the others', and neither it nor the phonons' meshes were tested.", "lab_check": "Our Hall coefficients missed their lab check, which was fixed beforehand for equal paths. In 15 nonmagnetic compounds at room temperature, two of them silicides and none an aluminide, the main method's differed from the measured ones by a median 59%, with one sign wrong, and 5 of 14 elements' signs were wrong too. For equal times the compounds' differed by 57%, with no sign wrong. With the phonons' own scattering they differed by 39%, with no sign wrong, in the 14 that gave a value. Most of the measurements are of films or were read off figures, and three doubtful ones were left out. Other studies of three of our worst misses, which we looked for only afterwards, differ from those used by up to tenfold and lie nearer to ours, so these figures may overstate our errors up to twofold.", "series": ["Crystals in P-62m with 3 Ru, 1+2 Si and 3 X in the primitive cell: Hall coefficients", "Crystals in P-62m with 3 Ru, 3 Sc and 1+2 X in the primitive cell: Hall coefficients"], "doubts": ["Some of these results are doubtful; see the notes after them."], "with_the_phonons'_scattering": "Its phonons weren't calculated, so its stability is unchecked too.", "Hall_coefficient_at_295_K_for_assumed_scattering_1e-10_m3_C": {"r²SCAN": {"equal_mean_free_paths": {"field along a": -1.72, "field along c": -20.6, "mean": -8.02}, "equal_relaxation_times": {"field along a": 8.33, "field along c": 16.6, "mean": 11.1}}, "PBEsol": {"equal_mean_free_paths": {"field along a": -1.18, "field along c": -34.6, "mean": -12.3}, "equal_relaxation_times": {"field along a": 6.93, "field along c": 5.76, "mean": 6.54}}, "LAK": {"equal_mean_free_paths": {"field along a": 0.274, "field along c": 4.69, "mean": 1.75}, "equal_relaxation_times": {"field along a": 8.25, "field along c": 24.5, "mean": 13.7}}, "HSE06": {"equal_mean_free_paths": {"field along a": -0.269, "field along c": 27.2, "mean": 8.89}, "equal_relaxation_times": {"field along a": 6.13, "field along c": 35.4, "mean": 15.9}}, "r²SCAN with spin–orbit coupling": {"equal_mean_free_paths": {"field along a": -1.43, "field along c": -22.8, "mean": -8.56}, "equal_relaxation_times": {"field along a": 8.99, "field along c": 17.5, "mean": 11.8}}}, "its_mean_for_equal_paths": {"sign": "The methods disagree on its sign.", "range_across_methods_1e-10_m3_C": 21.2, "as_percent_of_their_mean_size": 270.0, "equal_times_give_the_opposite_sign_in": ["r²SCAN", "PBEsol", "r²SCAN with spin–orbit coupling"]}, "from_that_mean": {"LAK": {"sign": "as of holes", "Hall_density_1e22_per_cm3": 3.57, "Hall_density_per_atom": 0.549}, "HSE06": {"sign": "as of holes", "Hall_density_1e22_per_cm3": 0.702, "Hall_density_per_atom": 0.108}}, "by_band_in_r²SCAN_for_equal_paths": {"about": "The bands near the Fermi level, upwards in energy, but for those with next to no part. Two that a screw axis sticks together on a face of the zone count as one.", "bands": [{"percent_of_the_conductivity": 48.5, "part_of_the_mean_Hall_coefficient_1e-10_m3_C": -6.12}, {"percent_of_the_conductivity": 47.7, "part_of_the_mean_Hall_coefficient_1e-10_m3_C": 0.979}, {"percent_of_the_conductivity": 3.8, "part_of_the_mean_Hall_coefficient_1e-10_m3_C": -2.88}]}, "magnetoresistance": {"about": "The rise of the resistivity in a field, in % and to no finer than 0.001, for equal paths. It depends only on the field times the path. A mean is over fields and currents along x, y and z. These values have no lab check.", "transverse_mean": {"r²SCAN": {"100 T nm": 1.6, "1000 T nm": 53.0}, "PBEsol": {"100 T nm": 1.5, "1000 T nm": 47.0}, "LAK": {"100 T nm": 1.4, "1000 T nm": 52.0}, "HSE06": {"100 T nm": 1.3, "1000 T nm": 49.0}, "r²SCAN with spin–orbit coupling": {"100 T nm": 1.3, "1000 T nm": 51.0}}, "longitudinal_mean": {"r²SCAN": {"100 T nm": 0.96, "1000 T nm": 28.0}, "PBEsol": {"100 T nm": 0.8, "1000 T nm": 23.0}, "LAK": {"100 T nm": 0.96, "1000 T nm": 29.0}, "HSE06": {"100 T nm": 0.97, "1000 T nm": 28.0}, "r²SCAN with spin–orbit coupling": {"100 T nm": 0.78, "1000 T nm": 27.0}}, "in_r²SCAN_at_100_T_nm": {"field along x": {"current along x": 1.5, "current along y": 3.8, "current along z": 0.16}, "field along y": {"current along x": 3.8, "current along y": 1.4, "current along z": 0.16}, "field along z": {"current along x": 0.75, "current along y": 0.75, "current along z": 0.004}}}, "Fermi_surface": {"r²SCAN": {"rho_lambda_1e-16_ohm_m2": {"along a": 198.0, "along c": 13.6, "mean": 35.8}, "mean_speed_1e5_m_s": 4.46, "ballistic_conductance_1e15_S_m2": {"(0001)": 0.391, "(10-10)": 0.0843, "(11-20)": 0.0834, "(10-11)": 0.341}}, "PBEsol": {"rho_lambda_1e-16_ohm_m2": {"along a": 109.0, "along c": 12.3, "mean": 30.1}, "mean_speed_1e5_m_s": 3.7, "ballistic_conductance_1e15_S_m2": {"(0001)": 0.439, "(10-10)": 0.116, "(11-20)": 0.116, "(10-11)": 0.387}}, "LAK": {"rho_lambda_1e-16_ohm_m2": {"along a": 267.0, "along c": 13.9, "mean": 37.8}, "mean_speed_1e5_m_s": 4.89, "ballistic_conductance_1e15_S_m2": {"(0001)": 0.377, "(10-10)": 0.073, "(11-20)": 0.0721, "(10-11)": 0.328}}, "HSE06": {"rho_lambda_1e-16_ohm_m2": {"along a": 432.0, "along c": 13.7, "mean": 38.6}, "mean_speed_1e5_m_s": 6.12, "ballistic_conductance_1e15_S_m2": {"(0001)": 0.377, "(10-10)": 0.0572, "(11-20)": 0.0565, "(10-11)": 0.328}}, "r²SCAN with spin–orbit coupling": {"rho_lambda_1e-16_ohm_m2": {"along a": 206.0, "along c": 13.6, "mean": 36.1}, "mean_speed_1e5_m_s": 4.44, "ballistic_conductance_1e15_S_m2": {"(0001)": 0.388, "(10-10)": 0.0817, "(11-20)": 0.0807, "(10-11)": 0.339}}}, "at_0_K": {"Hall_coefficient_1e-10_m3_C": {"r²SCAN": {"equal_mean_free_paths": {"field along a": -0.158, "field along c": 8.2, "mean": 2.63}, "equal_relaxation_times": {"field along a": 8.37, "field along c": 19.4, "mean": 12.0}}}, "largest_change_of_a_component_with_finer_meshes_and_sheets_in_r²SCAN": {"equal_mean_free_paths": {"1e-10_m3_C": 0.011, "percent_of_the_largest_component": 0.1}, "equal_relaxation_times": {"1e-10_m3_C": 0.09, "percent_of_the_largest_component": 0.5}}}, "copper_calculated_likewise": {"Hall_coefficient_at_295_K_1e-10_m3_C": {"with_the_phonons'_scattering": {"r²SCAN": -0.399, "PBEsol": -0.389, "RPBE": -0.477}, "equal_mean_free_paths": {"r²SCAN": -0.357, "PBEsol": -0.358, "LAK": -0.35, "HSE06": -0.375}, "equal_relaxation_times": {"r²SCAN": -0.452, "PBEsol": -0.453, "LAK": -0.444, "HSE06": -0.472}}, "transverse_magnetoresistance_at_100_T_nm_percent": {"r²SCAN": 0.027, "PBEsol": 0.027, "LAK": 0.027, "HSE06": 0.028}}, "structure_in_r²SCAN": {"conventional_cell": {"lengths_A": [6.8896, 6.8896, 3.3615], "angles_deg": [90.0, 90.0, 120.0]}, "primitive_vectors_A": [[6.8896, 0.0, 0.0], [-3.4448, 5.9666, 0.0], [0.0, 0.0, 3.3615]], "fractional_sites": [["Sc", 0.401, 0.0, 0.0], ["Sc", 0.0, 0.401, 0.0], ["Sc", 0.599, 0.599, 0.0], ["Ru", 0.7484, 0.0, 0.5], ["Ru", 0.0, 0.7484, 0.5], ["Ru", 0.2516, 0.2516, 0.5], ["Si", 0.0, 0.0, 0.0], ["Si", 0.3333, 0.6667, 0.5], ["Si", 0.6667, 0.3333, 0.5]]}, "notes_on_the_results": {"doubts": ["In HSE06 the program warned of a possible lower state, with a gap or unpaired spins, though true metals can get that warning too. None was searched for.", "The mean Hall coefficient's sign depends on the scattering: r²SCAN's for equal paths is the opposite of that for equal times, and so may be wrong.", "In r²SCAN its ρλ differs 15-fold between directions, so a polycrystal's Hall coefficient can lie far from this mean.", "In HSE06 it conducts so poorly in some direction that the Hall components with the current or the Hall voltage along it, and so their mean, may be numerically unsure.", "In r²SCAN the Hall tensor's terms change sharply with energy, which our row of energies may not resolve, so at 295 K it may be 10% off or more."]}, "run_times": ["r²SCAN relaxation of the crystal, with a search for lower electronic states, in our DFT code (9 atoms): 155 s on 32 vCPUs (AMD EPYC 9755).", "r²SCAN Fermi sheets at 295 K, with their orbits in a magnetic field, in our DFT code (9 atoms): 129 s on 16 vCPUs (Intel Xeon).", "r²SCAN Fermi sheets at 0 K, with their orbits in a magnetic field, in our DFT code, 2 runs (9 atoms): 46 to 47 s each on 16 vCPUs (Intel Xeon).", "PBEsol Fermi sheets at 295 K, with their orbits in a magnetic field, in our DFT code (9 atoms): 168 s on 16 vCPUs (Intel Xeon).", "LAK Fermi sheets at 295 K, with their orbits in a magnetic field, in our DFT code (9 atoms): 37 s on 16 vCPUs (AMD EPYC).", "HSE06 Fermi sheets at 295 K, with their orbits in a magnetic field, in our DFT code (9 atoms): 96 s on 16 vCPUs (AMD EPYC).", "r²SCAN with spin–orbit coupling Fermi sheets at 295 K, with their orbits in a magnetic field, in our DFT code (9 atoms): 63 s on 16 vCPUs (AMD EPYC 9R45).", "r²SCAN Fermi sheets at 295 K, for the sum over their triangles, in our DFT code (9 atoms): 94 s on 16 vCPUs (Intel Xeon).", "PBEsol Fermi sheets at 295 K, for the sum over their triangles, in our DFT code (9 atoms): 39 s on 16 vCPUs (AMD EPYC).", "LAK Fermi sheets at 295 K, for the sum over their triangles, in our DFT code, 2 runs (9 atoms): 78 to 291 s each on 16 vCPUs (Intel Xeon).", "HSE06 Fermi sheets at 295 K, for the sum over their triangles, in our DFT code (9 atoms): 414 s on 16 vCPUs (Intel Xeon).", "r²SCAN with spin–orbit coupling Fermi sheets at 295 K, for the sum over their triangles, in our DFT code (9 atoms): 204 s on 16 vCPUs (Intel Xeon).", "r²SCAN Fermi sheets at 0 K, for the sum over their triangles, in our DFT code (9 atoms): 21 s on 16 vCPUs (AMD EPYC)."]}